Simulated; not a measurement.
{"reaction": "[Ga(H₂O)₆]³⁺ + C₈H₄O₄²⁻ ⇌ [Ga(C₈H₄O₄)(H₂O)₄]⁺ + 2 H₂O", "what": "Binding of C₈H₄O₄²⁻, to give Ga(III) with 1 × phthalate, at a net charge of +1", "ligand": {"name": "phthalate", "as_a_neutral_molecule": "C₈H₆O₄", "SMILES_without_its_movable_protons,_and_with_its_donors_numbered": "[O-:1]C(=[O:2])c1ccccc1C([O-:3])=[O:4]"}, "about": "An equilibrium in water at 25 °C and infinite dilution, of the sort that decides what wet etches, cleans and polishes dissolve and keep in solution. A complex here has one central atom, and is given in its lowest form found, with whatever number of bound waters that has. Ions and ligands are crossed to fill series, so many of these species would really precipitate, polymerise or react further, or form too slowly to be seen, and none of that is considered.", "series": ["Binding of C₈H₄O₄²⁻, to give M(III) with 1 × phthalate, at a net charge of +1", "Binding of L, with a charge of −2, to give Ga(III) with 1 × L, at a net charge of +1", "Binding of C₈H₄O₄²⁻, to give Ga(III) with n × phthalate, at a net charge of +3 − 2n"], "method": {"solvent": "There are two models of the water, both inside a continuum. The fuller one gives each solute 12 explicit outer waters, beyond any that are bound to its centre. The other has no outer waters. The continuum has no hydrogen bonds, and hydrates small or highly charged ions too weakly, so without outer waters a reaction that neutralises charge is often too favourable by many powers of ten.", "structures": "The learned potential OrbMol-v2, with a cheap continuum and corrections from DFT, searched the number of bound waters, the donors, the protons' places, the shape and the conformation. The lowest forms were then relaxed in B3LYP-D4 by PySCF, in C-PCM water with SMD's radii, with def2-SVP on H to F, def2-TZVP on heavier atoms (less the main groups' f functions), and diffuse functions on N, chalcogens and halogens. They were ranked by their free energy in ωB97M-V, the main method, less 8 kJ/mol for each bound water, which is our estimate of its gain from outer waters. The lowest was given outer waters, as were any close second and any likely form with one or two more bound waters, which may last only among outer ones. The lowest of those was then taken, by that method and the potential's vibrations, or by DFT's own where those were in doubt. It's used in every method. The model with no outer waters uses the form from which that cluster was begun, which needn't be its own lowest. Except under its clusters, a species is described below as it is with no outer waters.", "outer_waters": "The learned potential searched about 250 arrangements of the outer waters on that form, and B3LYP-D4 relaxed the whole of the likeliest cluster in which the solute keeps its protons and ligands. Its vibrations are from one-sided differences of DFT's forces, less the potential's estimate of their anharmonic error. A solute X has the chemical potential of X(H₂O)₁₂, less that of (H₂O)₁₂ at a twelfth of the liquid's concentration. One minimum so stands for the liquid's many arrangements. Bound waters may come off as it relaxes, which leaves more than 12 outer ones, and those further ones are subtracted at water's own chemical potential. The solute's conformation isn't searched again among the waters, so it may keep an inner hydrogen bond that they would really open. A free ligand, or an ion with only water's ligands, usually has the mean of two or three independent searches. Any CCSD(T) value with outer waters is ωB97M-V's, plus what CCSD(T) changes in the reaction without them, in which each proton is for this counted as H₃O⁺ less H₂O. There is none if a species has another form among the waters.", "free_energies": "All methods share the terms for nuclear motion: a rigid rotor with B3LYP-D4's unscaled harmonic vibrations, from differences of its forces, with Grimme's free-rotor entropy for modes under about 100 cm⁻¹. Small imaginary wavenumbers, which waters' nearly free turns often give, count as real. The terms include the spin's multiplicity and the symmetry number, which for a complex and its clusters is that of its donors on the nearest ideal polyhedron, halved if it's chiral and its ligand isn't. A linear complex has the whole molecule's, if that is larger. Other forms, conformers and orbital degeneracy aren't counted. Solutes are at 1 mol/L, and water is the pure liquid.", "energies": "Final energies are single points by PySCF, in the def2-TZVPD basis with density fitting, in SMD's continuum of water at 25 °C, with SMD18's radii for Br and I and at least 2 Å for each metal. Elements past Kr have def2's scalar-relativistic core potentials, and there is no other relativity, no spin–orbit coupling and no counterpoise correction. The second continuum is C-PCM, with 1.2 times the van der Waals radii (1.32 Å for H, and at least 2.4 Å for metals) and no surface tensions. The values in a vacuum are on the same structures. There most ions with two or more negative charges don't bind their last electrons, which only the basis holds in.", "water": "With outer waters, a water molecule's chemical potential is the step from (H₂O)₁₂ to (H₂O)₁₃, by the means of about 16 searches of each. Without them, it's that of one molecule in the continuum, at 55.34 mol/L.", "properties": "Charges, spins and Wiberg's bond orders are of ωB97M-V's orbitals in SMD, in intrinsic atomic orbitals that are built on the free atoms' Hartree–Fock orbitals. The frontier levels are that calculation's too, where the lowest empty one is often a diffuse state, and the dipole is about the centre of mass.", "tests": "Of 464 species that were searched again with twice the starts, 13 came out over 14 kJ/mol lower with outer waters, which is 2.5 powers of ten in a constant, and 13 as much higher. The largest fall was 25 kJ/mol. Of 925 searches of outer waters on ions that had several, 1 ended over 25 kJ/mol above their middle one, or the lower of two. Such a stray is left out, but wouldn't be noticed in a complex with a ligand, which nearly always has only one. In 189 reactions with no outer waters, ωB97M-V/def2-QZVPPD was 2.9 kJ/mol from the main method on average (4.2% of their free energies' mean size). In 189 reactions with no outer waters, ωB97M-V by Psi4 was 0.9 kJ/mol from the main method on average (1.3% of their free energies' mean size).", "runs": "The runs below include those on rival forms, whose warnings needn't apply to the forms that are used."}, "results": [{"model": "with 12 outer waters", "equation": "[Ga(H₂O)₆]³⁺ + C₈H₄O₄²⁻ ⇌ [Ga(C₈H₄O₄)(H₂O)₄]⁺ + 2 H₂O", "known_error": "Against 553 binding constants that were measured, or follow from measured constants, ωB97M-V's values with 12 outer waters were 2.5 powers of ten off on average (50% of their mean size), with a mean error of +1.8. The other methods' average misses were: PBE0-D3(BJ) 3.3, r²SCAN-D4 2.9, CCSD(T) 2.5 (on 131). Between like-charged cases that differ only in the ion or the ligand, the 2741 changes were off by 67% of their measured mean size, and 92% of the 1754 of a power of ten or more had the right sign. Within one oxidation state, the 2708 changes were off by 67% of their measured mean size, and 92% of the 1736 of a power of ten or more had the right sign. The check of ωB97M-V, whose marks were 2 powers of ten, 50% and 85%, was missed. For the 172 with a ligand that we class, like this one, as binding by two donors, the mean error was +2.3, with a standard deviation of 1.8. For the 22 with this case's charges, the mean error was +1.6, with a standard deviation of 1.7. For the 7 with this ion, the mean error was +3.3, with a standard deviation of 3.2. For the 5 with this ligand, the mean error was +2.2, with a standard deviation of 1.7.", "scatter": "Independent searches of one solute's outer waters scatter by about 6 kJ/mol, which here is a standard deviation of about 1.3 in the value.", "log₁₀ K of binding": {"ωB97M-V": 3.8, "PBE0-D3(BJ)": 4.2, "r²SCAN-D4": 3.1}, "agreement": "The 3 methods agree in sign, and span 1.1, or 29% of ωB97M-V's value. They share the structures and the model of the water, whose errors aren't in that spread."}, {"model": "with no outer waters", "equation": "[Ga(H₂O)₆]³⁺ + C₈H₄O₄²⁻ ⇌ [Ga(C₈H₄O₄)(H₂O)₄]⁺ + 2 H₂O", "known_error": "Against 553 binding constants that were measured, or follow from measured constants, ωB97M-V's values with no outer waters were 9.3 powers of ten off on average (185% of their mean size), with a mean error of +9.3. The other methods' average misses were: PBE0-D3(BJ) 10.0, r²SCAN-D4 10.1, LC-ωPBE-D3(BJ) 10.4, CCSD(T) 9.1 (on 188). Between like-charged cases that differ only in the ion or the ligand, the 2741 changes were off by 121% of their measured mean size, and 93% of the 1754 of a power of ten or more had the right sign. Within one oxidation state, the 2708 changes were off by 120% of their measured mean size, and 93% of the 1736 of a power of ten or more had the right sign. The check of ωB97M-V, whose marks were 2 powers of ten, 50% and 85%, was missed. For the 172 with a ligand that we class, like this one, as binding by two donors, the mean error was +9.8, with a standard deviation of 4.6. For the 22 with this case's charges, the mean error was +14.4, with a standard deviation of 6.3. For the 7 with this ion, the mean error was +16.2, with a standard deviation of 8.6. For the 5 with this ligand, the mean error was +10.5, with a standard deviation of 3.6.", "log₁₀ K of binding": {"ωB97M-V": 21.1, "PBE0-D3(BJ)": 21.4, "r²SCAN-D4": 20.8, "LC-ωPBE-D3(BJ)": 21.8}, "agreement": "The 4 methods agree in sign, and span 1.0, or 5% of ωB97M-V's value. They share the structures and the model of the water, whose errors aren't in that spread.", "in_another_continuum": {"ωB97M-V in C-PCM": 34.5}}], "free_energy's_parts_kJ_per_mol": {"ωB97M-V energy in a vacuum": -2399.0, "ωB97M-V SMD solvation": 2289.5, "B3LYP-D4 nuclear motion, with spin and symmetry": -11.1, "total with no outer waters": -120.5, "ωB97M-V change to the model with outer waters": 98.8, "total with 12 outer waters": -21.7}, "species": [{"species": "[Ga(H₂O)₆]³⁺", "spin": "singlet", "coordination_number": 6, "shape": "octahedral", "bonds_to_the_centre": [{"donor": "H₂O", "B3LYP-D4_lengths_Å": [1.991, 1.992, 1.993, 1.997, 1.997, 1.997], "ωB97M-V_bond_orders": [0.4, 0.4, 0.4, 0.41, 0.41, 0.41]}], "ωB97M-V_charges_e": {"Ga": 1.45, "H₂O, on average": 0.26}, "most_positive_proton": {"on": "O", "ωB97M-V_charge_e": 0.459, "B3LYP-D4_bond_length_Å": 0.974}, "ωB97M-V_levels_eV": {"highest filled": -13.334, "lowest empty": 0.024}, "ωB97M-V_dipole_D": 5.44, "ωB97M-V_SMD_solvation_energy_kJ_per_mol": -2002.0, "B3LYP-D4_zero_point_energy_kJ_per_mol": 399.4, "symmetry_number": 24, "searched": {"relaxations by the learned potential": 264, "constitutions ranked by DFT": 7, "forms that DFT began to relax": 4}, "its_clusters_with_outer_waters": [{"hydrogen_bonds_given_to_the_outer_waters": 12, "hydrogen_bonds_taken_from_them": 1, "ωB97M-V_charge_on_them_e": 1.03, "B3LYP-D4_bonds_to_the_centre_Å": {"H₂O": [1.981, 1.985, 1.989, 1.994, 2.031, 2.034]}, "ωB97M-V_chemical_potential_less_that_with_no_outer_waters_kJ_per_mol": -91.6}, {"hydrogen_bonds_given_to_the_outer_waters": 12, "hydrogen_bonds_taken_from_them": 2, "ωB97M-V_charge_on_them_e": 1.04, "B3LYP-D4_bonds_to_the_centre_Å": {"H₂O": [1.981, 1.982, 1.991, 1.997, 2.013, 2.026]}, "ωB97M-V_chemical_potential_less_that_with_no_outer_waters_kJ_per_mol": -92.7}, {"hydrogen_bonds_given_to_the_outer_waters": 12, "hydrogen_bonds_taken_from_them": 1, "ωB97M-V_charge_on_them_e": 1.04, "B3LYP-D4_bonds_to_the_centre_Å": {"H₂O": [1.988, 1.988, 1.991, 1.993, 2.008, 2.031]}, "ωB97M-V_chemical_potential_less_that_with_no_outer_waters_kJ_per_mol": -103.5}]}, {"species": "C₈H₄O₄²⁻", "spin": "singlet", "ωB97M-V_most_negative_donor's_charge_e": -0.77, "ωB97M-V_levels_eV": {"highest filled": -8.774, "lowest empty": 1.105}, "ωB97M-V_dipole_D": 17.43, "ωB97M-V_SMD_solvation_energy_kJ_per_mol": -867.9, "B3LYP-D4_zero_point_energy_kJ_per_mol": 273.7, "symmetry_number": 2, "searched": {"relaxations by the learned potential": 176, "constitutions ranked by DFT": 1, "forms that DFT began to relax": 1}, "its_clusters_with_outer_waters": [{"hydrogen_bonds_given_to_the_outer_waters": 0, "hydrogen_bonds_taken_from_them": 8, "ωB97M-V_charge_on_them_e": -0.6, "ωB97M-V_chemical_potential_less_that_with_no_outer_waters_kJ_per_mol": -38.0}, {"hydrogen_bonds_given_to_the_outer_waters": 0, "hydrogen_bonds_taken_from_them": 8, "ωB97M-V_charge_on_them_e": -0.59, "ωB97M-V_chemical_potential_less_that_with_no_outer_waters_kJ_per_mol": -31.3}, {"hydrogen_bonds_given_to_the_outer_waters": 0, "hydrogen_bonds_taken_from_them": 9, "ωB97M-V_charge_on_them_e": -0.59, "ωB97M-V_chemical_potential_less_that_with_no_outer_waters_kJ_per_mol": -35.0}]}, {"species": "[Ga(C₈H₄O₄)(H₂O)₄]⁺", "spin": "singlet", "coordination_number": 6, "shape": "octahedral", "opposite_each_other": ["H₂O and H₂O", "H₂O and carboxyl O of C₈H₄O₄", "H₂O and carboxyl O of C₈H₄O₄"], "bonds_to_the_centre": [{"donor": "carboxyl O of C₈H₄O₄", "B3LYP-D4_lengths_Å": [1.912, 1.914], "ωB97M-V_bond_orders": [0.5, 0.5]}, {"donor": "H₂O", "B3LYP-D4_lengths_Å": [2.032, 2.04, 2.041, 2.041], "ωB97M-V_bond_orders": [0.37, 0.36, 0.37, 0.37]}], "ωB97M-V_charges_e": {"Ga": 1.35, "C₈H₄O₄": -1.3, "H₂O, on average": 0.24}, "most_positive_proton": {"on": "O", "ωB97M-V_charge_e": 0.452, "B3LYP-D4_bond_length_Å": 0.974}, "ωB97M-V_levels_eV": {"highest filled": -9.551, "lowest empty": 0.351}, "ωB97M-V_dipole_D": 25.94, "ωB97M-V_SMD_solvation_energy_kJ_per_mol": -518.7, "B3LYP-D4_zero_point_energy_kJ_per_mol": 548.9, "symmetry_number": 2, "searched": {"relaxations by the learned potential": 220, "constitutions ranked by DFT": 31, "forms that DFT began to relax": 9}, "other_forms": [{"form": "[Ga(C₈H₅O₄)(OH)(H₂O)₄]⁺", "spin": "singlet", "shape": "octahedral", "donors": {"carboxyl O of C₈H₅O₄": 1, "H₂O": 4, "OH": 1}, "the_ligands'_movable_protons_are_on": {"carboxyl O": 1}, "free_energy_above_it_with_no_outer_waters_kJ_per_mol": {"ωB97M-V": 6.4, "PBE0-D3(BJ)": 4.8, "r²SCAN-D4": 0.1, "LC-ωPBE-D3(BJ)": 14.0}}, {"form": "[Ga(C₈H₅O₄)(OH)(H₂O)₃]⁺", "spin": "singlet", "shape": "trigonal bipyramidal", "donors": {"carboxyl O of C₈H₅O₄": 1, "H₂O": 3, "OH": 1}, "the_ligands'_movable_protons_are_on": {"carboxyl O": 1}, "free_energy_above_it_with_no_outer_waters_kJ_per_mol": {"ωB97M-V": 14.9, "PBE0-D3(BJ)": 7.0, "r²SCAN-D4": 8.8, "LC-ωPBE-D3(BJ)": 15.8}}], "B3LYP-D4_harmonic_wavenumbers_cm⁻¹": "86i 37 42 71 77 84 98 125 130 146 172 173 193 201 213 222 234 240 272 284 306 352 354 377 382 398 410 413 453 487 495 512 564 593 614 663 694 712 720 746 750 752 766 812 825 867 884 915 997 1036 1067 1104 1160 1162 1182 1277 1354 1361 1388 1467 1512 1577 1587 1595 1599 1618 1639 1652 1663 3189 3199 3207 3212 3714 3720 3721 3727 3784 3791 3794 3799", "B3LYP-D4_atoms_Å": "Ga 0.000 0.000 0.000; O 1.131 -1.054 -1.128; C 1.614 -0.852 -2.318; O 2.227 -1.738 -2.918; C 1.482 0.512 -2.949; C 2.669 1.066 -3.455; C 2.681 2.327 -4.050; C 1.485 3.037 -4.189; C 0.292 2.479 -3.731; C 0.275 1.230 -3.089; C -1.082 0.754 -2.630; O -1.249 0.418 -1.385; O -2.024 0.757 -3.426; H 3.597 0.498 -3.365; H 3.620 2.748 -4.414; H 1.478 4.022 -4.663; H -0.647 3.021 -3.859; O -1.123 -1.653 0.412; O -1.153 1.054 1.313; O 1.094 1.723 0.005; O 1.128 -0.605 1.577; H -1.932 0.590 1.668; H -1.269 -1.860 1.352; H 2.019 1.640 -0.286; H 1.983 -1.004 1.337; H 0.717 2.469 -0.494; H -1.996 -1.667 -0.017; H 1.317 0.060 2.263; H -0.701 1.456 2.075", "forms_compared_with_outer_waters": {"about": "Each is from its own search, and as DFT left it. Their free energies are by ωB97M-V and the learned potential's vibrations, and are unsure by about 10 kJ/mol. ", "forms": [{"form": "[Ga(C₈H₄O₄)(H₂O)₄]⁺", "spin": "singlet", "shape": "octahedral", "donors": {"carboxyl O of C₈H₄O₄": 2, "H₂O": 4}, "free_energy_kJ_per_mol": 0}, {"form": "[Ga(C₈H₅O₄)(OH)(H₂O)₄]⁺", "spin": "singlet", "shape": "octahedral", "donors": {"carboxyl O of C₈H₅O₄": 1, "H₂O": 4, "OH": 1}, "the_ligands'_movable_protons_are_on": {"carboxyl O": 1}, "free_energy_kJ_per_mol": 4}]}, "its_clusters_with_outer_waters": [{"hydrogen_bonds_given_to_the_outer_waters": 8, "hydrogen_bonds_taken_from_them": 5, "ωB97M-V_charge_on_them_e": 0.43, "B3LYP-D4_bonds_to_the_centre_Å": {"carboxyl O of C₈H₄O₄": [1.935, 1.961], "H₂O": [1.999, 2.006, 2.029, 2.039]}, "ωB97M-V_chemical_potential_less_that_with_no_outer_waters_kJ_per_mol": -49.9}], "the_first_cluster's_B3LYP-D4_atoms_Å": "Ga 0.000 0.000 0.000; O 0.759 -1.024 -1.490; C 0.574 -0.683 -2.730; O 0.132 -1.474 -3.570; C 1.019 0.687 -3.191; C 2.149 0.697 -4.021; C 2.650 1.895 -4.533; C 2.007 3.102 -4.244; C 0.871 3.099 -3.437; C 0.370 1.906 -2.892; C -0.830 1.988 -1.999; O -1.106 0.960 -1.264; O -1.543 3.005 -1.970; H 2.643 -0.247 -4.263; H 3.541 1.882 -5.166; H 2.389 4.042 -4.647; H 0.358 4.034 -3.207; O -1.524 -1.293 0.175; O -0.772 1.145 1.500; O 1.575 1.275 -0.110; O 1.020 -1.107 1.315; H -1.596 1.641 1.230; H -1.500 -1.933 0.954; H 2.415 0.783 0.062; H 2.003 -0.951 1.263; H 1.541 2.035 0.536; H -2.420 -0.836 0.208; H 0.709 -0.991 2.244; H -0.944 0.611 2.316; O 3.503 -0.503 0.618; H 4.244 -0.307 1.211; H 3.795 -1.250 0.027; O 4.065 -2.574 -1.013; H 3.215 -3.079 -0.976; H 4.742 -3.184 -0.683; O -0.627 -0.703 3.441; H -1.056 -1.562 3.198; H -0.560 -0.676 4.407; O -0.282 -5.270 -1.981; H -0.144 -5.565 -2.894; H -0.903 -4.501 -2.051; O 0.737 -4.435 1.692; H 1.067 -4.084 0.826; H 1.443 -4.244 2.327; O -1.467 -2.943 2.213; H -2.265 -3.518 2.299; H -0.686 -3.539 2.068; O -3.858 -0.049 0.213; H -3.627 0.901 0.340; H -4.410 -0.284 0.974; O 1.532 -3.580 -0.790; H 1.017 -4.243 -1.308; H 1.151 -2.707 -1.042; O 1.136 3.222 1.655; H 1.732 3.267 2.419; H 0.388 2.663 1.943; O -2.837 2.514 0.480; H -3.239 3.298 0.882; H -2.477 2.793 -0.398; O -1.782 -2.979 -2.153; H -1.139 -2.516 -2.734; H -1.730 -2.469 -1.318; O -3.702 -4.527 2.425; H -4.312 -4.236 3.122; H -4.236 -4.517 1.615"}], "run_times": ["a search by a learned potential (OrbMol-v2, with a cheap continuum), with single points by B3LYP-D4 in C-PCM water in PySCF, 3 runs (3 to 22 atoms): 18 to 231 s each on 8 vCPUs (AMD EPYC).", "relaxation of the likeliest forms by B3LYP-D4 in C-PCM water, in PySCF, 2 runs (16 to 19 atoms): 53 to 287 s each on 8 vCPUs (AMD EPYC).", "a search by a learned potential (OrbMol-v2, with a cheap continuum), with single points and forces by B3LYP-D4 in C-PCM water in PySCF (22 atoms): 124 s on 8 vCPUs (Intel Xeon).", "relaxation of the likeliest forms by B3LYP-D4 in C-PCM water, in PySCF (3 atoms): 17 s on 4 vCPUs (AMD EPYC).", "vibrations by B3LYP-D4 in C-PCM water, in PySCF (3 atoms): 5 s on 4 vCPUs (AMD EPYC).", "def2-TZVPD single points in PySCF, in four functionals in SMD water, and in ωB97M-V also in C-PCM and a vacuum, 5 runs (3 to 19 atoms): 11 to 449 s each on 4 vCPUs (AMD EPYC, Intel Xeon).", "vibrations by B3LYP-D4 in C-PCM water, in PySCF, 4 runs (16 to 29 atoms): 187 to 1,644 s each on 16 vCPUs (AMD EPYC, Intel Xeon).", "a search of outer waters by a learned potential (OrbMol-v2, with a cheap continuum), 8 runs (52 to 68 atoms): 715 to 2,472 s each on 32 vCPUs (AMD EPYC, Intel Xeon).", "relaxation with outer waters by B3LYP-D4 in C-PCM water, in PySCF, 6 runs (52 to 55 atoms): 518 to 1,029 s each on 16 vCPUs (AMD EPYC, Intel Xeon).", "vibrations with outer waters by B3LYP-D4 in C-PCM water, in PySCF, 16 runs (52 to 65 atoms): 1,376 to 4,284 s each on 32 vCPUs (AMD EPYC, Intel Xeon).", "def2-TZVPD single points in PySCF, in three functionals in SMD water, 3 runs (55 atoms): 912 to 1,044 s each on 16 vCPUs (AMD EPYC).", "def2-TZVPD single points in PySCF, in three functionals in SMD water, 3 runs (52 atoms): 603 to 685 s each on 32 vCPUs (AMD EPYC).", "a search by a learned potential (OrbMol-v2, with a cheap continuum), with single points and forces by B3LYP-D4 in C-PCM water in PySCF (32 atoms): 1,441 s on 16 vCPUs (AMD EPYC).", "relaxation of the likeliest forms by B3LYP-D4 in C-PCM water, in PySCF, 2 runs (29 to 32 atoms): 246 to 1,281 s each on 16 vCPUs (AMD EPYC).", "def2-TZVPD single points in PySCF, in four functionals in SMD water, and in ωB97M-V also in C-PCM and a vacuum, 4 runs (29 to 32 atoms): 850 to 1,303 s each on 8 vCPUs (AMD EPYC).", "vibrations by B3LYP-D4 in C-PCM water, in PySCF (32 atoms): 998 s on 32 vCPUs (AMD EPYC).", "relaxation with outer waters by B3LYP-D4 in C-PCM water, in PySCF, 2 runs (65 to 68 atoms): 1,185 to 1,395 s each on 32 vCPUs (AMD EPYC).", "def2-TZVPD single points in PySCF, in three functionals in SMD water, 2 runs (65 to 68 atoms): 1,180 to 1,438 s each on 60 vCPUs (Intel Xeon)."]}